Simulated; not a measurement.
{"material": "Nb3Si", "space_group": "Pm-3n (223)", "method": "Plane-wave PAW DFT in our DFT code, on a perfect, fully ordered crystal, which may really be disordered, or stable only at another pressure or temperature. The main method, r²SCAN, relaxed it at 0 K within its space group, and searched its primitive cell for a lower electronic or magnetic state. Its Fermi surface is in r²SCAN, PBEsol, LAK (the meta-GGA of Lebeda, Aschebrock and Kümmel), HSE06 and r²SCAN with spin–orbit coupling, all from that structure and any moments, with no further search. Spin–orbit coupling is left out unless it's named. The interpolated bands were cut into sheets at a row of energies, for a thermal mean at 295 K, and Chambers's formula was summed over the electrons' semiclassical orbits on them, without magnetic breakdown. Except in any section on phonons, the scattering isn't calculated. Every state is assumed to have either the same mean free path λ or the same relaxation time, whose size then cancels from the weak-field Hall coefficient. In r²SCAN, PBEsol, LAK, HSE06 and r²SCAN with spin–orbit coupling the sheets are the program's coarser ones, since the run with the usual ones failed. The Hall tensors for assumed scattering in r²SCAN, PBEsol, LAK, HSE06 and r²SCAN with spin–orbit coupling, at 295 K, and any bands' parts of them, come instead from further runs, in which our own code summed the weak-field limit of Chambers's formula over the sheets' triangles, with no orbits. Those sheets were cut at the usual accuracy, though in PBEsol, LAK, HSE06 and r²SCAN with spin–orbit coupling without the program's optional refinement.", "definitions": "The Hall tensor R is that of E = (R B) × J, and is negative for electrons. Its mean is a third of its trace. The Hall density is 1/|eR|, from that mean, and counts the carriers only for a single round pocket. ρλ is the resistivity times an equal path, and its mean is that of the mean conductivity. The Hall mobility is the size of the mean R over the mean resistivity, so in an anisotropic metal it mixes directions. It's left out where the anisotropy is extreme, or puts it above the mobility for every choice of axes. The ballistic conductance is per area of the named plane. x lies along a, y in the plane of a and b, and z at right angles to both.", "tests": "Our tests, as shares of a Hall tensor's largest component (or of 0.5e-10 m³/C, if that is more), for assumed scattering: in the main method, finer meshes and sheets moved about 4,000 metals' tensors at 0 K by a median 0.3%, about one in 100 by over 10%, and the worst by 56%. Our own sum over the triangles stands in for the orbits where the usual sheets failed, where ρλ differs over tenfold between directions, or where the tensors at 0 and 295 K lie very far apart. In PBEsol, VASP with BoltzTraP2 repeated 131 cells of up to 8 atoms within a median 2.5% for equal paths and 5% for equal times, though a tenth were over about 20% off, and the worst 73%. The finer settings moved the mean transverse magnetoresistance at 100 T nm by a median 0.3% of itself and up to 20%, where it's over 0.001%. HSE06's k-mesh is twice as coarse as the others', and neither it nor the phonons' meshes were tested.", "lab_check": "Our Hall coefficients missed their lab check, which was fixed beforehand for equal paths. In 15 nonmagnetic compounds at room temperature, two of them silicides and none an aluminide, the main method's differed from the measured ones by a median 59%, with one sign wrong, and 5 of 14 elements' signs were wrong too. For equal times the compounds' differed by 57%, with no sign wrong. With the phonons' own scattering they differed by 39%, with no sign wrong, in the 14 that gave a value. Most of the measurements are of films or were read off figures, and three doubtful ones were left out. Other studies of three of our worst misses, which we looked for only afterwards, differ from those used by up to tenfold and lie nearer to ours, so these figures may overstate our errors up to twofold.", "series": ["The Nb–Si system: Hall coefficients", "Crystals in Pm-3n with 2 Si and 6 X in the primitive cell: Hall coefficients", "Crystals in Pm-3n with 6 Nb and 2 X in the primitive cell: Hall coefficients"], "doubts": ["Some of these results are doubtful; see the notes after them."], "with_the_phonons'_scattering": {"method": "The linearised Boltzmann equation was solved at 295 K, at each functional's own 0 K lattice and without spin–orbit coupling, with harmonic phonons and their couplings from density-functional perturbation theory. It leaves out thermal expansion, anharmonicity, defects and all other scattering. The mean free path is ρλ over the resistivity, averaged over three axes.", "no_result": {"r²SCAN": "Its harmonic phonons have imaginary modes, of up to 4.9i meV, beside which the scattering has no converged value."}}, "Hall_coefficient_at_295_K_for_assumed_scattering_1e-10_m3_C": {"r²SCAN": {"equal_mean_free_paths": 1.59, "equal_relaxation_times": 1.02}, "PBEsol": {"equal_mean_free_paths": 1.7, "equal_relaxation_times": 1.16}, "LAK": {"equal_mean_free_paths": 1.61, "equal_relaxation_times": 0.867}, "HSE06": {"equal_mean_free_paths": 1.65, "equal_relaxation_times": 0.906}, "r²SCAN with spin–orbit coupling": {"equal_mean_free_paths": 1.8, "equal_relaxation_times": 1.61}}, "its_mean_for_equal_paths": {"sign": "All 5 methods with a value have it positive, though they share that assumption.", "range_across_methods_1e-10_m3_C": 0.21, "as_percent_of_their_mean_size": 13.0}, "from_that_mean": {"r²SCAN": {"sign": "as of holes", "Hall_density_1e22_per_cm3": 3.93, "Hall_density_per_atom": 0.651, "Hall_mobility_for_each_nm_of_path_cm2_V_s": 1.7}, "PBEsol": {"sign": "as of holes", "Hall_density_1e22_per_cm3": 3.67, "Hall_density_per_atom": 0.608, "Hall_mobility_for_each_nm_of_path_cm2_V_s": 1.85}, "LAK": {"sign": "as of holes", "Hall_density_1e22_per_cm3": 3.88, "Hall_density_per_atom": 0.642, "Hall_mobility_for_each_nm_of_path_cm2_V_s": 1.72}, "HSE06": {"sign": "as of holes", "Hall_density_1e22_per_cm3": 3.78, "Hall_density_per_atom": 0.626, "Hall_mobility_for_each_nm_of_path_cm2_V_s": 1.7}, "r²SCAN with spin–orbit coupling": {"sign": "as of holes", "Hall_density_1e22_per_cm3": 3.47, "Hall_density_per_atom": 0.575, "Hall_mobility_for_each_nm_of_path_cm2_V_s": 1.87}}, "by_band_in_r²SCAN_for_equal_paths": {"about": "The bands near the Fermi level, upwards in energy, but for those with next to no part. Two that a screw axis sticks together on a face of the zone count as one.", "bands": [{"percent_of_the_conductivity": 0.3, "part_of_the_mean_Hall_coefficient_1e-10_m3_C": 0.054}, {"percent_of_the_conductivity": 0.5, "part_of_the_mean_Hall_coefficient_1e-10_m3_C": 0.074}, {"percent_of_the_conductivity": 5.8, "part_of_the_mean_Hall_coefficient_1e-10_m3_C": 0.578}, {"percent_of_the_conductivity": 12.0, "part_of_the_mean_Hall_coefficient_1e-10_m3_C": 0.884}, {"percent_of_the_conductivity": 32.1, "part_of_the_mean_Hall_coefficient_1e-10_m3_C": 1.41}, {"percent_of_the_conductivity": 48.6, "part_of_the_mean_Hall_coefficient_1e-10_m3_C": -1.14}, {"percent_of_the_conductivity": 0.7, "part_of_the_mean_Hall_coefficient_1e-10_m3_C": -0.251}, {"percent_of_the_conductivity": 0.0, "part_of_the_mean_Hall_coefficient_1e-10_m3_C": -0.019}]}, "magnetoresistance": {"about": "The rise of the resistivity in a field, in % and to no finer than 0.001, for equal paths. It depends only on the field times the path. A mean is over fields and currents along x, y and z. These values have no lab check.", "transverse_mean": {"r²SCAN": {"100 T nm": 2.6, "1000 T nm": 51.0}, "PBEsol": {"100 T nm": 2.4, "1000 T nm": 50.0}, "LAK": {"100 T nm": 2.9, "1000 T nm": 52.0}, "HSE06": {"100 T nm": 2.7, "1000 T nm": 50.0}, "r²SCAN with spin–orbit coupling": {"100 T nm": 2.1, "1000 T nm": 48.0}}, "longitudinal_mean": {"r²SCAN": {"100 T nm": 1.2, "1000 T nm": 17.0}, "PBEsol": {"100 T nm": 1.1, "1000 T nm": 16.0}, "LAK": {"100 T nm": 1.3, "1000 T nm": 19.0}, "HSE06": {"100 T nm": 1.3, "1000 T nm": 18.0}, "r²SCAN with spin–orbit coupling": {"100 T nm": 0.92, "1000 T nm": 16.0}}}, "Fermi_surface": {"r²SCAN": {"rho_lambda_1e-16_ohm_m2": 9.36, "mean_speed_1e5_m_s": 3.1, "ballistic_conductance_1e15_S_m2": {"(001)": 0.749, "(110)": 0.804, "(111)": 0.824}}, "PBEsol": {"rho_lambda_1e-16_ohm_m2": 9.2, "mean_speed_1e5_m_s": 2.93, "ballistic_conductance_1e15_S_m2": {"(001)": 0.766, "(110)": 0.817, "(111)": 0.84}}, "LAK": {"rho_lambda_1e-16_ohm_m2": 9.35, "mean_speed_1e5_m_s": 3.07, "ballistic_conductance_1e15_S_m2": {"(001)": 0.748, "(110)": 0.806, "(111)": 0.823}}, "HSE06": {"rho_lambda_1e-16_ohm_m2": 9.7, "mean_speed_1e5_m_s": 3.58, "ballistic_conductance_1e15_S_m2": {"(001)": 0.718, "(110)": 0.777, "(111)": 0.793}}, "r²SCAN with spin–orbit coupling": {"rho_lambda_1e-16_ohm_m2": 9.61, "mean_speed_1e5_m_s": 3.0, "ballistic_conductance_1e15_S_m2": {"(001)": 0.729, "(110)": 0.783, "(111)": 0.803}}}, "at_0_K": {"Hall_coefficient_1e-10_m3_C": {"r²SCAN": {"equal_mean_free_paths": 1.09, "equal_relaxation_times": 0.796}}, "largest_change_of_a_component_with_finer_meshes_and_sheets_in_r²SCAN": {"equal_mean_free_paths": {"1e-10_m3_C": 0.003, "percent_of_the_largest_component": 0.2}, "equal_relaxation_times": {"1e-10_m3_C": 0.002, "percent_of_the_largest_component": 0.2}}}, "copper_calculated_likewise": {"Hall_coefficient_at_295_K_1e-10_m3_C": {"with_the_phonons'_scattering": {"r²SCAN": -0.399, "PBEsol": -0.389, "RPBE": -0.477}, "equal_mean_free_paths": {"r²SCAN": -0.357, "PBEsol": -0.358, "LAK": -0.35, "HSE06": -0.375}, "equal_relaxation_times": {"r²SCAN": -0.452, "PBEsol": -0.453, "LAK": -0.444, "HSE06": -0.472}}, "transverse_magnetoresistance_at_100_T_nm_percent": {"r²SCAN": 0.027, "PBEsol": 0.027, "LAK": 0.027, "HSE06": 0.028}}, "structure_in_r²SCAN": {"conventional_cell": {"lengths_A": [5.0988, 5.0988, 5.0988], "angles_deg": [90.0, 90.0, 90.0]}, "primitive_vectors_A": [[5.0988, 0.0, 0.0], [0.0, 5.0988, 0.0], [0.0, 0.0, 5.0988]], "fractional_sites": [["Nb", 0.25, 0.0, 0.5], ["Nb", 0.75, 0.0, 0.5], ["Nb", 0.5, 0.25, 0.0], ["Nb", 0.5, 0.75, 0.0], ["Nb", 0.0, 0.5, 0.25], ["Nb", 0.0, 0.5, 0.75], ["Si", 0.0, 0.0, 0.0], ["Si", 0.5, 0.5, 0.5]]}, "notes_on_the_results": {"doubts": ["In HSE06 the program warned of a possible lower state, with a gap or unpaired spins, though true metals can get that warning too. None was searched for.", "Its lattice has imaginary harmonic phonons at 295 K in r²SCAN, of up to 4.9i meV. Whether the real crystal keeps this structure wasn't calculated. In r²SCAN the program warned that its phonons hadn't converged with their meshes."]}, "run_times": ["r²SCAN relaxation of the crystal, with a search for lower electronic states, in our DFT code (8 atoms): 28 s on 32 vCPUs (AMD EPYC).", "r²SCAN Fermi sheets at 295 K, with their orbits in a magnetic field, in our DFT code, in which at least one calculation stopped for want of memory: 19 s on 16 vCPUs (AMD EPYC).", "r²SCAN Fermi sheets at 295 K, with their orbits in a magnetic field, in our DFT code (8 atoms): 243 s on 16 vCPUs (Intel Xeon).", "r²SCAN Fermi sheets at 0 K, with their orbits in a magnetic field, in our DFT code, 2 runs (8 atoms): 27 to 35 s each on 16 vCPUs (AMD EPYC, Intel Xeon).", "PBEsol Fermi sheets at 295 K, with their orbits in a magnetic field, in our DFT code, in which at least one calculation stopped for want of memory: 28 s on 16 vCPUs (Intel Xeon).", "PBEsol Fermi sheets at 295 K, with their orbits in a magnetic field, in our DFT code (8 atoms): 59 s on 16 vCPUs (Intel Xeon).", "LAK Fermi sheets at 295 K, with their orbits in a magnetic field, in our DFT code, in which at least one calculation stopped for want of memory: 19 s on 16 vCPUs (AMD EPYC 9R45).", "LAK Fermi sheets at 295 K, with their orbits in a magnetic field, in our DFT code (8 atoms): 65 s on 16 vCPUs (AMD EPYC).", "HSE06 Fermi sheets at 295 K, with their orbits in a magnetic field, in our DFT code, in which at least one calculation stopped for want of memory: 42 s on 16 vCPUs (Intel Xeon).", "HSE06 Fermi sheets at 295 K, with their orbits in a magnetic field, in our DFT code (8 atoms): 52 s on 16 vCPUs (AMD EPYC 9R45).", "r²SCAN with spin–orbit coupling Fermi sheets at 295 K, with their orbits in a magnetic field, in our DFT code, in which at least one calculation stopped for want of memory: 233 s on 16 vCPUs (Intel Xeon).", "r²SCAN with spin–orbit coupling Fermi sheets at 295 K, with their orbits in a magnetic field, in our DFT code (8 atoms): 96 s on 16 vCPUs (AMD EPYC 9755).", "r²SCAN phonons and their Hall coefficient, in our DFT code (8 atoms): 1,154 s on 32 vCPUs (Intel Xeon).", "r²SCAN Fermi sheets at 295 K, for the sum over their triangles, in our DFT code (8 atoms): 295 s on 16 vCPUs (Intel Xeon).", "PBEsol Fermi sheets at 295 K, for the sum over their triangles, in our DFT code (8 atoms): 46 s on 16 vCPUs (AMD EPYC).", "LAK Fermi sheets at 295 K, for the sum over their triangles, in our DFT code, in which at least one calculation stopped for want of memory: 34 s on 16 vCPUs (Intel Xeon).", "LAK Fermi sheets at 295 K, for the sum over their triangles, in our DFT code (8 atoms): 29 s on 32 vCPUs (AMD EPYC).", "HSE06 Fermi sheets at 295 K, for the sum over their triangles, in our DFT code (8 atoms): 60 s on 16 vCPUs (AMD EPYC).", "r²SCAN with spin–orbit coupling Fermi sheets at 295 K, for the sum over their triangles, in our DFT code, in which at least one calculation stopped for want of memory: 51 s on 16 vCPUs (Intel Xeon).", "r²SCAN with spin–orbit coupling Fermi sheets at 295 K, for the sum over their triangles, in our DFT code (8 atoms): 47 s on 32 vCPUs (AMD EPYC)."]}